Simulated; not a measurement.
{"title": "Diffusion of Mn through ScAl, by Sc vacancies", "series": ["Guests in ScAl, on the Sc site", "Mn in intermetallic compounds, on a host atom's site"], "method": "Plane-wave PAW DFT in our DFT code, in a neutral periodic cell of the ideal crystal, of fixed size, at 0 K, with no zero-point energy or spin–orbit coupling. The learned potential PET-OMat-S 1.0 proposed starting structures, and gives none of the values. r²SCAN relaxed them with quicker settings: a 2×2×2 k-mesh, a smearing of 0.2 eV, coarser grids, larger cores for a host's late metals, and plane waves that fade out around 390 eV. r²SCAN's energies are single points at those structures, on a 5×5×5 mesh (interpolated from a coarser one) with that cutoff at 510 eV and a search for lower electronic and magnetic states, and are extrapolated from a smearing of 0.1 eV to none. PBEsol, RPBE and optB86b-vdW gave single points on the coarse mesh, with spin only where r²SCAN has moments and with those structures stretched to each one's own lattice, and take r²SCAN's correction for the mesh.", "search": "The potential found 7 forms and tried 36 paths between them. r²SCAN then made 8 relaxations, screened the saddles that could matter by single points, and made 2 climbing-image elastic bands, from bent starts. No saddle's vibrations were calculated. The search allows one vacancy, within 6.1 Å of the guest, and at most one host atom on a wrong site, so it leaves out clusters of vacancies. This is diffusion through the perfect lattice, while in a real film grain boundaries are often much faster.", "definitions": "The migration barrier is the highest saddle of the lowest path found on which the guest can travel without end, over the defect's lowest form. The pair has to travel as a whole, so the vacancy must also get round the guest, or leave it and come back. A binding energy is positive where the two attract. The activation energies are the highest saddle over the lone guest on its site, with and without the cost of making the vacancy, and hold at low temperature while few guests are paired. But where a vacancy costs less than the binding energy, most guests on these sites are paired in equilibrium, so the one with equilibrium vacancies counts from the pair, and equals the migration barrier. Clusters aren't allowed for. A guest that prefers another sort of site has to pay that difference too. A removed host atom goes to a reservoir at either of two limits. Each is where the host meets that pure element (hexagonal close-packed Sc; face-centred cubic Al) or, if that comes first, where the other element's vacancies cost nothing. Each method has its own limits, which are named as in r²SCAN. These are outer bounds, which ignore antisites, the host's other compounds and any that the guest would form. A relaxation volume is by how much the defect would swell a free crystal, and directions are on the conventional cell's three axes.", "known_errors": "Against measurements, the main method's activation energies with equilibrium vacancies, taken at a pure element's chemical potential or midway between the two and not at these records' narrower limits, were 51% off on average (2.25 eV, and at worst 101% too high, for Mo in MoSi₂) for 10 cases in TiC, ZrC, NbC, NiAl, MoSi₂, TiSi₂, CoSi₂ and TiN, and 9 were too high. That misses our mark for the values. The other functionals erred alike. The cell's size and the search's limits explain a part. The rest, which wasn't tested, is probably that real samples are off stoichiometry, and diffuse by clusters of defects or along boundaries. So diffusion in a real film may be many decades faster. The barrier wasn't checked apart from the other terms. In tests, a final mesh 1.6 times as dense moved 9 barriers by 0.01 eV on average (0.4% of their size, and 0.03 eV at most), and 21 vacancies' formation energies by 0.03 eV on average (1.4% of their size, and 0.13 eV at most). Cells of twice the size moved 14 barriers by 0.09 eV on average (3.0% of their size, and 0.39 eV at most), and 12 vacancies' formation energies by 0.07 eV on average (2.3% of their size, and 0.29 eV at most). VASP in our DFT code's place moved 7 barriers by 0.01 eV on average (0.3% of their size, and 0.02 eV at most), and 4 vacancies' formation energies by 0.01 eV on average (0.3% of their size, and 0.02 eV at most). The search can miss a lower path or form. Of 53 routes that a test searched again, twice as hard and with other potentials, 4 ended with a saddle or a resting form over 0.1 eV lower, and 2 with one that much higher, by up to 23% of the barrier. Binding energies are less sure in proportion. The denser mesh moved 7 of them by 0.03 eV on average (9% of their size, and 0.06 eV at most), and the larger cells moved 10 by 0.04 eV (10%, and 0.14 eV at most).", "doubts": ["Some of these results are doubtful; see the notes after them."], "host": {"name": "ScAl", "structure": "CsCl type", "space_group": "Pm-3m (221)", "r²SCAN lattice constants, Å": [3.371, 3.371, 3.371], "r²SCAN bulk modulus, GPa": 81, "supercell": "108 sites, at least 14.3 Å from their images", "formation energy, eV per atom": {"r²SCAN": -0.49, "PBEsol": -0.47, "RPBE": -0.43, "optB86b-vdW": -0.48}, "r²SCAN mean Bader charges, e": {"Sc": 1.28, "Al": -1.28}, "r²SCAN chemical potentials, in eV from the pure elements'": {"Sc-rich": {"Sc": 0.0, "Al": -0.98}, "Al-rich": {"Sc": -0.98, "Al": 0.0}}}, "values": {"migration barrier, eV": {"r²SCAN": 1.71, "PBEsol": 1.72, "RPBE": 1.47, "optB86b-vdW": 1.62}, "vacancy's formation energy, eV": {"against pure Sc": {"r²SCAN": 1.25, "PBEsol": 1.28, "RPBE": 1.04, "optB86b-vdW": 1.15}, "Sc-rich": {"r²SCAN": 1.25, "PBEsol": 1.28, "RPBE": 1.04, "optB86b-vdW": 1.15}, "Al-rich": {"r²SCAN": 0.26, "PBEsol": 0.35, "RPBE": 0.17, "optB86b-vdW": 0.2}}, "activation energy with equilibrium vacancies, eV": {"Sc-rich": {"r²SCAN": 2.82, "PBEsol": 2.86, "RPBE": 2.37, "optB86b-vdW": 2.62}, "Al-rich": {"r²SCAN": 1.84, "PBEsol": 1.92, "RPBE": 1.5, "optB86b-vdW": 1.67}}, "binding energy of the lowest pair, eV": {"r²SCAN": 0.14, "PBEsol": 0.15, "RPBE": 0.14, "optB86b-vdW": 0.15}, "activation energy at a fixed concentration of vacancies, eV": {"r²SCAN": 1.57, "PBEsol": 1.57, "RPBE": 1.33, "optB86b-vdW": 1.47}, "r²SCAN binding energy of a pair 5.84 Å apart, partly with the quicker settings, eV": -0.17, "the path's highest hop that moves the guest": {"in which": "the guest moves 3.36 Å", "its top over the lowest pair, eV": {"r²SCAN": 1.54, "PBEsol": 1.53, "RPBE": 1.31, "optB86b-vdW": 1.39}}, "directions": "That barrier is for travel in all three dimensions.", "agreement": "r²SCAN, PBEsol, RPBE and optB86b-vdW put the migration barrier from 1.47 to 1.72 eV, a spread of 15% of r²SCAN's value."}, "rates": {"about": "Each is log₁₀ of a rate in s⁻¹, as ν exp(−E/kT) with that functional's energy. ν is 3.7 THz, the frequency in a sine-shaped well of the limiting hop's r²SCAN height, length and mass. That leaves out the entropy and the number of equivalent hops, which can add two or more decades, and an error of 0.1 eV is 0.75 decades at 400 °C.", "one pair's passages over the highest saddle": {"100 °C": {"r²SCAN": -10.6, "PBEsol": -10.7, "RPBE": -7.2, "optB86b-vdW": -9.3}, "400 °C": {"r²SCAN": -0.3, "PBEsol": -0.3, "RPBE": 1.6, "optB86b-vdW": 0.4}, "800 °C": {"r²SCAN": 4.5, "PBEsol": 4.5, "RPBE": 5.7, "optB86b-vdW": 5.0}}}, "the lowest form, in r²SCAN": {"form": "The guest is on a site of Sc, 0.01 Å from its centre. Empty site: Sc (3.4 Å from the guest).", "guest's nearest atoms' distances, Å": {"Al": [2.73, 2.73, 2.73, 2.73, 2.74, 2.74, 2.74, 2.74], "Sc": [3.31, 3.31, 3.31, 3.31, 3.46]}, "guest's Bader charge, e": -0.3, "guest's Bader volume, Å³": 17.7, "guest's moment, μB": 3.69, "relaxation volume, Å³": -19.0, "atoms around the guest (x y z from it, Å)": "Al -1.56 1.56 -1.61; Al -1.56 -1.56 -1.61; Al 1.56 -1.56 -1.61; Al 1.56 1.56 -1.61; Al -1.44 -1.44 1.83; Al 1.44 -1.44 1.84; Al -1.44 1.44 1.83; Al 1.44 1.44 1.84; Sc -3.31 0.00 0.08; Sc 0.00 -3.31 0.08; Sc 0.00 3.31 0.08; Sc 3.31 0.00 0.08; Sc 0.00 0.00 -3.46"}, "the highest saddle, in r²SCAN": {"on a hop in which": "an atom of Sc moves 3.59 Å", "that atom's nearest atoms' distances, Å": {"Al": [2.71, 2.71, 2.72, 2.72]}, "guest's nearest atoms' distances, Å": {"Al": [2.73, 2.73, 2.77, 2.77, 2.78, 2.78, 2.84, 2.84], "Sc": [3.14, 3.3, 3.37, 3.48, 3.48]}, "guest's Bader charge, e": -0.2, "guest's Bader volume, Å³": 17.7, "guest's moment, μB": 3.72, "relaxation volume, Å³": -9.5, "atoms around the guest (x y z from it, Å)": "Al 1.39 -1.41 1.87; Al 1.39 1.41 1.87; Al -1.45 -1.77 -1.56; Al -1.45 1.77 -1.56; Al -1.47 -1.88 1.44; Al -1.47 1.88 1.44; Al 1.78 -1.52 -1.60; Al 1.78 1.52 -1.60; Sc -3.14 0.00 -0.05; Sc 0.07 0.00 -3.30; Sc 3.36 0.00 0.23; Sc 0.32 -3.46 -0.01; Sc 0.32 3.46 -0.01"}, "path": {"about": "Energies here are r²SCAN's with the quicker settings, over form A, which is the lowest with the final ones. These hops can be repeated without end, and each round advances the guest by 1.95 Å along [1 1 1] on average.", "forms": {"A": {"energy, eV": 0.0, "form": "The guest is on a site of Sc, 0.01 Å from its centre. Empty site: Sc (3.4 Å from the guest)."}, "B": {"energy, eV": 0.41, "form": "The guest is on a site of Sc, 0.19 Å from its centre. Empty site: Sc (4.6 Å from the guest)."}}, "hops": [{"from": "A", "to": "B", "in which": "an atom of Sc moves 3.59 Å", "top, eV": 1.65}, {"from": "B", "to": "A", "in which": "an atom of Sc moves 3.59 Å", "top, eV": 1.65}, {"from": "A", "to": "A", "in which": "the guest moves 3.36 Å", "top, eV": 1.52}]}, "notes_on_the_results": {"doubts": ["With the highest saddle the whole cell distorts (its far half by 0.17 Å), so that energy may depend much on the cell's size.", "A host atom's hop limits the path, and atoms can take wrong sites well under its top. Cycles with two host atoms on wrong sites weren't tried, so the barrier is an upper bound."]}, "run_times": ["r²SCAN relaxation of the perfect supercell, in our DFT code (108 atoms): 83 s on 16 vCPUs (AMD EPYC).", "r²SCAN single points at the full cutoff, on the fine mesh with a search for lower electronic states, and on the coarse mesh, in our DFT code, 6 runs (107 to 108 atoms): 29 to 34 s each on one H100.", "single points in PBEsol, RPBE, optB86b-vdW, in our DFT code, 4 runs (107 to 108 atoms): 12 to 64 s each on one H100.", "relaxations of a reference crystal or molecule in each functional, in our DFT code, 8 runs (1 to 2 atoms): 6 to 33 s each on 8 vCPUs (AMD EPYC, AMD EPYC 9755, Intel Xeon).", "a search for forms and paths with the learned potential PET-OMat-S 1.0, which only proposes structures (107 atoms): 421 s on 8 vCPUs (AMD EPYC).", "a stretch of the search for the lowest path, which is many r²SCAN relaxations and elastic bands, in our DFT code (107 atoms): 124 s on one H100.", "a search for single sites' forms with the learned potential PET-OMat-S 1.0, which only proposes structures, 2 runs (107 to 108 atoms): 33 to 115 s each on 4 vCPUs (Intel Xeon).", "r²SCAN relaxations of one site, in our DFT code, 2 runs (107 to 108 atoms): 159 to 226 s each on 8 vCPUs (AMD EPYC)."]}